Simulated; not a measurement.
{"formula": "ZrTe3", "space_group": "P2_1/m", "property": "Seebeck coefficient against doping and temperature", "of": {"carriers": "holes"}, "method": {"name": "Boltzmann equation at a constant relaxation time, on HSE06's bands with spin–orbit coupling, as our own script fitted them to its levels and r²SCAN's", "program": "The DFT code and BoltzTraP2 26.3.1", "known_error": "In our tests on five undoped semimetals at 300 K, it had the wrong sign in two, and missed the measured coefficients by 8 to 79 μV/K, while it gave another, Fe₂VAl, a false gap of about 1 eV. In later tests with the DFT code on ScAs and WSi₂, whose bands overlap by over 1 eV, it had the right signs, and missed their small coefficients by up to 7 μV/K. Our only test on a doped crystal whose bands overlap by over 0.1 eV in r²SCAN was Cu₃SbSe₄, which is really a semiconductor, and there it missed measured coefficients by up to 370 μV/K. Our checks add no k-points between the lines that a note describes, so a value can occasionally be off by several times what they show, above all where many bands cross near an edge, as in a supercell."}, "notes": ["Each mass is that of one parabolic band with as many holes and the same conductivity or Seebeck coefficient. Those are of the holes alone, and count the undoped crystal's own among them.", "While one sign of carrier conducts, the coefficient depends on how the relaxation time changes with energy, and not on its length. The second set of values has scattering in proportion to the density of states, which in doped crystals missed measurements by more, nearly always falling short, and sometimes had the wrong sign. Among undoped semimetals it had the measured sign in CoSi, NbP, NbAs, TaAs and ScAs, but on r²SCAN's bands not in Fe₂VAl.", "Doping only moves the Fermi level in the static crystal's bands, which is crude at 10²¹ per cm³. Phonon drag and polarons are left out, and whether the crystal can be so doped or so heated isn't calculated."], "caution": "Some of these results are doubtful; see the notes after them.", "structure": {"cell": {"a": 5.902, "b": 3.944, "c": 10.241, "beta": 97.89}, "sites": [["Zr", "2e", 0.2104, 0.25, 0.3332], ["Te", "2e", 0.0706, 0.25, 0.83], ["Te", "2e", 0.5941, 0.25, 0.8366], ["Te", "2e", 0.7365, 0.25, 0.4466]], "relaxed_in": "r²SCAN+rVV10", "starting_structure": "a measured one from the Crystallography Open Database"}, "values": {"net_doping_per_cm3": [1e+18, 1e+19, 1e+20, 1e+21], "seebeck_coefficient_microvolt_per_K": {"300 K": [-22, -22, -24, -39], "600 K": [-40, -40, -42, -58], "900 K": [-51, -51, -53, -68]}, "seebeck_coefficient_with_scattering_by_density_of_states_microvolt_per_K": {"300 K": [-32, -32, -35, -46], "600 K": [-51, -51, -54, -70], "900 K": [-66, -66, -68, -82]}, "seebeck_coefficient_by_axis_microvolt_per_K": {"best conducting": {"300 K": [-27, -27, -30, -59], "600 K": [-50, -51, -54, -89], "900 K": [-67, -67, -70, -105]}, "second": {"300 K": [6, 6, 7, 11], "600 K": [17, 17, 17, 23], "900 K": [30, 30, 30, 34]}, "third": {"300 K": [null, null, null, -7], "600 K": [null, null, null, -10], "900 K": [null, null, null, -5]}}, "conductivity_over_relaxation_time_1e18_per_ohm_m_s": {"300 K": [230, 230, 220, 140], "600 K": [230, 230, 220, 150], "900 K": [230, 230, 220, 160]}, "conductivity_over_relaxation_time_by_axis_1e18_per_ohm_m_s": {"best conducting": {"300 K": [580, 580, 550, 290], "600 K": [570, 570, 550, 320], "900 K": [570, 570, 550, 340]}, "second": {"300 K": [100, 100, 100, 120], "600 K": [100, 100, 100, 120], "900 K": [100, 100, 110, 120]}, "third": {"300 K": [null, null, null, 8.2], "600 K": [null, null, null, 8.9], "900 K": [null, null, null, 9.4]}}, "undoped_seebeck_coefficient_microvolt_per_K": {"300 K": -22, "600 K": -40, "900 K": -51}, "undoped_seebeck_coefficient_with_scattering_by_density_of_states_microvolt_per_K": {"300 K": -32, "600 K": -51, "900 K": -66}, "undoped_seebeck_coefficient_by_axis_microvolt_per_K": {"best conducting": {"300 K": -27, "600 K": -50, "900 K": -67}, "second": {"300 K": 6, "600 K": 17, "900 K": 30}, "third": {"300 K": null, "600 K": null, "900 K": null}}, "undoped_conductivity_over_relaxation_time_1e18_per_ohm_m_s": {"300 K": 230, "600 K": 230, "900 K": 230}, "undoped_conductivity_over_relaxation_time_by_axis_1e18_per_ohm_m_s": {"best conducting": {"300 K": 580, "600 K": 570, "900 K": 570}, "second": {"300 K": 100, "600 K": 100, "900 K": 100}, "third": {"300 K": null, "600 K": null, "900 K": null}}, "undoped_carriers_of_each_sign_per_cm3": {"300 K": 1.1e+21, "600 K": 1.1e+21, "900 K": 1.1e+21}, "fermi_level_below_the_valence_band_top_eV": {"300 K": [0.56, 0.56, 0.57, 0.68], "600 K": [0.56, 0.56, 0.57, 0.67], "900 K": [0.55, 0.55, 0.56, 0.67]}, "conductivity_mass_in_electron_masses": {"300 K": [0.7, 0.7, 0.71, 0.81], "600 K": [0.71, 0.71, 0.72, 0.82], "900 K": [0.73, 0.73, 0.74, 0.84]}, "seebeck_mass_in_electron_masses": {"300 K": [0.34, 0.35, 0.37, 0.67], "600 K": [0.42, 0.42, 0.44, 0.62], "900 K": [0.47, 0.47, 0.48, 0.59]}, "overlap_of_these_bands_eV": 0.83}, "ground_state": {"method": "r²SCAN+rVV10", "program": "dft", "energy_above_hull_meV_per_atom": 0, "magnetic_order": "none"}, "notes_on_the_results": {"notes": ["The bands are r²SCAN's, corrected by a fit to HSE06's own levels at 38 k-points. Near the edges the fit misses a point that is left out of it by about 5 meV, on average.", "The bands have an overlap of 0.83 eV, against an overlap of 0.76 eV in r²SCAN with spin–orbit coupling. A narrow gap or an overlap can change much with the method, and these results with it. HSE06 was made self-consistent on a thin k-mesh, which can widen a narrow gap by about 0.05 eV.", "Within 0.3 eV of their top, the valence bands have maxima at Γ (one valley).", "The sums count the calculated bands' states within 1.2 eV of the band edges, with BoltzTraP2's limit on the Fermi function's argument (fd._FD_XMAX) set to 60. For the second set, our script finds the mean squared velocity at each energy in bins of 0.005 meV, on up to eight randomly shifted k-meshes.", "BoltzTraP2 interpolated the bands from 1,230 k-points that symmetry leaves distinct, and misses further points in and around the overlap by about 12 meV. The crystal's lattice planes lie up to 10.1 Å apart, so each k-point near a band edge was put on a line of 12 across the zone, at right angles to those planes. As a check, the sums were repeated with lines of half as many, and with a Fourier series that is smoother from one line to the next, and on a coarser mesh of the interpolated bands, each time with other random shifts. That changes the given tables of Seebeck coefficients and conductivities by 2% or less, with a coefficient's size taken as at least 86 μV/K and at most 500. The values along an axis are null wherever it conducts under 2% as well as the best, since the fit's errors of a few meV can exceed the bands' own dispersion along it.", "If the real crystal has a gap, even HSE06 may leave it too narrow or closed, since the structure was relaxed without one, which can move the bonds that set it.", "The undoped crystal's own electrons and holes change the coefficient by 10 μV/K or more up to 10²¹ per cm³ at 300 K, up to 10²¹ at 600 K and up to 10²¹ at 900 K, and the second set's often at heavier doping and lower temperature too. Those values, of which some even have their sign reversed, hang on the overlap, and on giving electrons and holes the same relaxation time.", "The undoped values hang on the overlap, and the coefficient above all on the assumption that electrons and holes have the same relaxation time.", "The values without an axis are for grains of all orientations side by side. In so low a symmetry the axes are the conductivity's principal ones, which are found anew at each doping and temperature. It can conduct under 5% as well along the third as it does at best, so the coefficient there is of little use, and a few carriers of the other sign can set it.", "No doping that was calculated gives the coefficient the carriers' own sign, so they have no power factor."]}, "run_times": {"this_property": ["r²SCAN single point (8 atoms, 40 k-points): 9 s on 4 vCPUs (Intel Xeon 6975P-C).", "r²SCAN single point (8 atoms, 392 k-points): 9 s on 16 vCPUs (AMD EPYC).", "r²SCAN single point with band energies (8 atoms, 192 k-points, bands at 282 k-points): 12 s on 16 vCPUs (AMD EPYC).", "r²SCAN+SOC single point with band energies, 16 runs (8 atoms, 224 k-points): from 14 s (bands at 8 k-points) to 48 s (bands at 108 k-points) on 16 vCPUs, summing to 8.7 min.", "Gaussian-process model of a hybrid's correction to the bands, 3 runs: 2 s each on 4 vCPUs (Intel Xeon), summing to 6 s.", "HSE06+SOC single point with band energies, 2 runs (8 atoms, 18 k-points, light settings): 1.7 min (bands at 12 k-points) and 2.2 min (bands at 18 k-points) on 16 vCPUs (AMD EPYC).", "BoltzTraP2, band interpolation and Boltzmann transport, 4 runs (8 atoms, 10 bands): from 32 s to 83 s (both of those: 1,230 irreducible k-points) on 4 vCPUs (AMD EPYC), summing to 3.9 min.", "BoltzTraP2, band interpolation and search for valleys (8 atoms, 10 bands, 802 irreducible k-points): 30 s on 4 vCPUs (AMD EPYC).", "Together these used 3.8 vCPU-hours."]}}